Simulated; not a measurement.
{"formula": "Li(O2)4", "space_group": "P2/m", "property": "altermagnetism and spin splitting", "method": {"name": "r²SCAN+rVV10", "program": "dft", "known_error": "Its classing of a given order agreed with a second analysis for all 137 antiferromagnets in our tests, so it is as sure as the calculated order and structure."}, "notes": ["These values belong to the calculated collinear order, which may well not be the real one, and another order would have others.", "The remaining notes are on the crystal's structure and ground state.", "r²SCAN+rVV10 can give a metal moments that are too large, or that the real one lacks, and can choose the wrong order."], "caution": "The crystal's structure or ground state is in some doubt; see the notes after the results.", "values": {"is_altermagnet": false, "largest_spin_moment_within_a_sphere_μB": 0.52}, "structure": {"cell": {"a": 4.127, "b": 5.707, "c": 4.862, "beta": 113.87}, "sites": [["Li", "1a", 0, 0, 0], ["O", "2m", 0.3346, 0, 0.4492], ["O", "2n", 0.3407, 0.5, 0.4442], ["O", "4o", 0.3366, 0.2509, 0.9455]], "relaxed_in": "r²SCAN+rVV10", "starting_structure": "a calculated one from the Alexandria database"}, "ground_state": {"method": "r²SCAN+rVV10", "program": "dft", "energy_above_hull_meV_per_atom": 51, "magnetic_order": "antiferromagnetic", "kind_of_order_is_decided_in_this_method": false}, "notes_on_the_results": {"notes": ["In the calculated order, spins are parallel out to 1.25 Å, and opposed in all of the O2–O3 pairs at 2.81 Å and in all at 2.83 Å. An element's sites are numbered as they come in the structure. The real crystal's pattern can be another.", "It isn't an altermagnet, since a translation takes one spin's atoms to the other's, which makes the two spins' bands the same at every k-point. None of the orders that were searched is one.", "The remaining notes are on the crystal's structure and ground state.", "The crystal's relaxation began in space group P1 with 9 atoms in the primitive cell, and ended within 0.03 Å of the higher symmetry of space group P2/m.", "Another structure of this formula, one from the Materials Project in space group R-3m, lies 7 meV per atom below the crystal.", "The magnetic order is undecided, since the lowest states are too close to rank with confidence.", "The crystal's O₂ or O₃ groups have unpaired electrons, which r²SCAN+rVV10 spreads into a band. The superoxides of K, Rb and Cs are really insulators (Kováčik et al., 2012, arXiv:1206.1423), and this crystal may well be one too."]}}